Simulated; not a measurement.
{"formula": "GaTeCl", "space_group": "Pnnm", "property": "point defect", "of": {"defect": "Cr on Ga's site"}, "method": {"name": "r²SCAN+rVV10 supercell at one k-point, searched from several starting structures in PBEsol, corrected for its size, and set against HSE06's band edges", "program": "VASP 6.6.1, with our DFT code for the band edges and the permittivity, and pydefect 0.10.1 for the correction", "known_error": "Twenty-nine levels of Ti to Cu, nearly all in tetrahedral semiconductors, were 0.2 eV from measured ones on average, but both in gaps of over 3.5 eV were 0.8 too high; formation energies were 0.5 eV off for Schottky and Frenkel pairs, nearly all in halides, and a like calculation of neutral oxygen vacancies was 0.8 eV off."}, "notes": ["Charges from +3 to −3 were calculated, in a supercell of 48 atoms whose images lie 10.0 Å apart. There, at one mean-value k-point, away from Γ, VASP relaxed 40 defect structures with PBEsol, and then, with r²SCAN+rVV10, the best at each charge that the defect held. A relaxation stops, often at its first step in the second functional, once it is predicted to gain under 4 meV more in the first or 8 meV in the second, and that gain is counted. One that runs out of steps may have up to 50 meV left. The size correction (after Kumagai and Oba) uses a static permittivity of 5.5 to 11.6 by axis.", "Where Cr has a partly filled d or f shell, its levels are less sure, since r²SCAN misplaces such a shell.", "The remaining notes are on the crystal's structure and ground state.", "The gap in r²SCAN+rVV10 is typically 20 to 30% too narrow, by our tests.", "With spin–orbit coupling a gap in r²SCAN+rVV10 is usually too narrow, so it needn't be nearer the real one than the gap without."], "caution": "Some of these results are doubtful; see the notes after them.", "structure": {"cell": {"a": 5.847, "b": 14.401, "c": 4.086}, "sites": [["Ga", "4g", 0.0168, 0.1875, 0], ["Te", "4g", 0.2417, 0.3455, 0], ["Cl", "4g", 0.2622, 0.0727, 0]], "relaxed_in": "r²SCAN+rVV10", "starting_structure": "a measured one from the Crystallography Open Database"}, "values": {"host_band_gap_eV": 3.03, "stable_charges": [1, 0, -1, -3], "transition_levels": [{"charges": "+1/0", "above_valence_band_eV": 0.24, "below_conduction_band_eV": 2.79}, {"charges": "0/-1", "above_valence_band_eV": 1.6, "below_conduction_band_eV": 1.43}, {"charges": "-1/-3", "above_valence_band_eV": 2.62, "below_conduction_band_eV": 0.4}], "formation_energy_with_fermi_level_at_valence_band_top_eV": {"+1": 1.37, "0": 1.61, "-1": 3.21, "-2": 5.99, "-3": 8.46}, "formation_energy_with_fermi_level_in_mid_gap_eV": 1.61, "growth_for_these_energies": {"favours_the_defect": "most", "chemical_potentials_from_elements_at_0_K_eV": {"Cr": -1.14, "Ga": -0.74}, "in_equilibrium_with": ["solid CrCl₃ from the Materials Project", "solid Ga₂Te₃ from the Materials Project"]}, "unpaired_electrons": {"+1": 2, "0": 3, "-1": 4, "-3": 4}, "capture_of_a_carrier": {"charge_before": -1, "captures": "hole", "zero_phonon_line_eV": 1.6, "relaxation_energy_eV": 0.37, "mean_phonon_energy_meV": 20, "huang_rhys_factor": null, "classical_barrier_to_nonradiative_capture_eV": 1.04, "emission_peak_if_radiative_eV": 1.23, "emission_width_at_300_K_eV": 0.33}}, "ground_state": {"method": "r²SCAN+rVV10", "program": "our DFT code", "energy_above_hull_meV_per_atom": 0, "magnetic_order": "none"}, "notes_on_the_results": {"notes": ["Aligned by the mean electrostatic potential, HSE06's valence-band top lies 0.25 eV below r²SCAN+rVV10's, and its conduction-band bottom 0.26 eV above r²SCAN+rVV10's, whose gap is 2.52 eV with the supercell's settings. These values leave out spin–orbit coupling, which narrows the ground state's gap by 0.16 eV. Unless it is said below, a deep level stays put while those edges move, so its depth changes by that edge's shift.", "The level (−1/−3) takes more than one electron at once (negative U), and there the charge −2 lies 0.15 eV higher.", "At a charge of +1, with two unpaired electrons and 79% of the atoms' spin on one Cr, it has 1 Cl at 2.10 Å and 3 Te at 2.57 to 2.61 Å, where Ga had 1 Cl at 2.19 Å and 3 Te at 2.64 Å. At a charge of 0, with three unpaired electrons and 88% of the atoms' spin on one Cr, it has 2 Cl at 2.17 to 2.57 Å and 3 Te at 2.71 to 2.78 Å, where Ga had 1 Cl at 2.19 Å and 3 Te at 2.64 Å, and lies 0.9 Å off the site, and one Te atom has moved 0.7 Å towards the defect's site. At a charge of −1, with four unpaired electrons and 93% of the atoms' spin on one Cr, it has 1 Cl at 2.23 Å and 3 Te at 2.70 to 2.76 Å, where Ga had 1 Cl at 2.19 Å and 3 Te at 2.64 Å. At a charge of −3, with four unpaired electrons and 79% of the atoms' spin on one Cr, it has 1 Cl at 2.32 Å and 3 Te at 2.72 Å, where Ga had 1 Cl at 2.19 Å and 3 Te at 2.64 Å.", "At a charge of −1 the defect can capture a hole from the valence-band top, which frees 1.60 eV. The atoms then move, by 12.3 amu^½ Å in mass-weighted distance, and give 0.37 eV to phonons, so the emission peaks at 1.23 eV. Of that relaxation, 0.13 eV is the correction for the cell's size, mostly for the ions' polarisation beyond it. The motion and its forces are only those within the cell. By the forces that set off that motion, the phonons' mean energy is 20 meV, and so the Huang–Rhys factor is 18. That makes the band 0.20 eV wide at half its height in the cold, and 0.33 eV at 300 K. The two states' parabolas cross 1.0 eV up, which is the classical barrier to capture without light. Any error in HSE06's gap passes into these energies. Stiff modes rule the phonons' mean energy, and far softer ones the atoms' motion, so that Huang–Rhys factor can't be trusted. This isn't the light of a transition within Cr's own d or f shells, which wasn't calculated. In our tests in GaN, this method's emission peaks were 0.15 to 0.9 eV too low.", "With the Fermi level at the valence-band top, the formation energy is 3.16 eV at a charge of +3. By these runs that charge is never stable, and in a larger cell the defect may not keep it.", "Cl₂ is taken as no richer than at 1000 K and 1 bar, and all else is at 0 K. With the Fermi level less than 0.21 eV below the conduction-band bottom its energy is below zero, so it would form until it had pushed the Fermi level back.", "The level (+1/0) lies inside r²SCAN's own valence band, and would leave the gap if it moved with that edge to HSE06's. Only the nearest neighbours are listed, so longer bonds may be left out. HSE06 often makes so wide a gap too narrow, by a few tenths of an eV or, in the widest, by over 2 eV, so levels may lie further from one edge or both than is given, and one just inside the true gap may be missed. The edges' error also passes into the formation energies of charged states, and of those with a shallow or localised carrier.", "The remaining notes are on the crystal's structure and ground state.", "Learned potentials relaxed some other structures of this formula and put them higher, and DFT didn't calculate them, so one may still be lower."]}, "run_times": {"this_property": ["Our DFT code, r²SCAN single point, 2 runs (12 atoms): 10 s (24 k-points) and 18 s (112 k-points) on 4 vCPUs (AMD EPYC).", "Our DFT code, r²SCAN single point with band energies (12 atoms, 24 k-points, bands at 58 k-points): 9 s on 16 vCPUs (AMD EPYC).", "Our DFT code, r²SCAN single point with band energies, 2 runs (12 atoms, 24 k-points): 8 s (bands at 7 k-points) and 17 s (bands at 27 k-points) on 4 vCPUs (AMD EPYC).", "Our DFT code, HSE06 single point with band energies (12 atoms, 24 k-points, bands at 2 k-points): 72 s on 16 vCPUs (AMD EPYC).", "Our DFT code, r²SCAN single point with band energies (12 atoms, 64 k-points, bands at 4 k-points): 17 s on 4 vCPUs (Intel Xeon).", "Our DFT code, r²SCAN DFPT Γ-point phonons, permittivity and Born charges with their ground state (12 atoms, 48 k-points, 210-point k-mesh for the density and further k-points of its own for the field's response): 1.7 min on 16 vCPUs (AMD EPYC).", "pydefect, finite-size charge corrections, 43 runs: 1 to 3 s each on 4 vCPUs, summing to 99 s.", "Its runs, timed or not, include those on the perfect crystal, and any on an element, but not those behind its hull of competing phases."]}}